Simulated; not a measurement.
{"formula": "Sr2Ti7O16", "space_group": "R-3", "property": "spin–orbit splittings at the band edges", "method": {"name": "r²SCAN with spin–orbit coupling", "program": "dft", "known_error": "In our tests on 11 semiconductors with no atom heavier than tellurium, r²SCAN's split-off energies were typically 5% under the measured ones (in Carrier and Wei, arXiv:cond-mat/0403409), while its gaps are usually too narrow, and its spin splittings have had only one test against measurement (Sakano et al., arXiv:1205.3005)."}, "notes": ["The bands, and so the gap, were made self-consistent with spin–orbit coupling, with no atom moved.", "The crystal has an inversion, which with time reversal keeps every level twofold, so no band's spins are split.", "Coordinates of k are in the reciprocal axes of the conventional cell.", "The remaining notes are on the crystal's structure and ground state.", "The gap in r²SCAN is typically 20 to 30% too narrow, by our tests."], "structure": {"cell": {"a": 6.094, "c": 25.025}, "sites": [["Sr", "6c", 0, 0, 0.3333], ["Ti", "3a", 0, 0, 0], ["Ti", "18f", 0.0007, 0.3731, 0.8831], ["O", "6c", 0, 0, 0.2323], ["O", "6c", 0, 0, 0.4322], ["O", "18f", 0.0059, 0.2698, 0.9551], ["O", "18f", 0.0171, 0.2837, 0.1373]], "relaxed_in": "r²SCAN", "starting_structure": "a guess, made by putting other elements into a known structure and scaling its cell"}, "values": {"r²SCAN_gap_without_the_coupling_eV": 2.97, "r²SCAN_gap_with_the_coupling_eV": 2.97, "valence_top_at": "zone-boundary point k = (0, 0, 1.5)", "conduction_bottom_at": "near k = (0.33, −0.05, 1.48)", "valence_spin_splitting_meV": 0, "valence_spin_splitting_coefficient_α_eV_Å": 0, "conduction_spin_splitting_meV": 0, "conduction_spin_splitting_coefficient_α_eV_Å": 0}, "ground_state": {"method": "r²SCAN", "program": "dft", "energy_above_hull_meV_per_atom": 69, "magnetic_order": "none"}, "notes_on_the_results": {"notes": ["Without the coupling, the valence edge at the zone-boundary point k = (0, 0, 1.5) has three levels within 187 meV. With it, the second pair of levels there lies 174 meV lower than the first, and the third 200 meV lower. The closest fit to one threefold level has a split-off energy of 36 meV. That doesn't count as a value, since unrelated levels can fit so small an energy by chance.", "Without the coupling, the conduction edge isn't a threefold level that lies clear of the other bands, so it gets no split-off energy."]}, "run_times": {"this_property": ["r²SCAN+SOC single point with band energies (25 atoms, 49 k-points, with a search for the band edges over many further k-points): 7.5 min on 16 vCPUs (AMD EPYC)."]}}